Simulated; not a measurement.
{"formula": "MgMn2AsO4", "space_group": "C2/c", "property": "electric field gradients and quadrupole couplings", "method": {"name": "r²SCAN+U (U = 1.7 eV on Mn)", "program": "dft", "known_error": "These runs use the DFT code's usual PAW data, as the ground state did."}, "notes": ["The gradients are for atoms at rest. Vzz is the tensor's principal value of largest size. A coupling is the size of eQVzz/h, for the isotope's tabulated quadrupole moment Q (Stone, IAEA, INDC(NDS)-0833, 2021). A site's number counts its element's sites in the structure's order.", "The gradients are those of the magnetic state, whose order, uneven filling of the orbitals or slight distortion can give a site a gradient or an asymmetry that the structure's symmetry forbids. Where it makes a site's atoms differ, the largest is given. An NQR line leaves out the hyperfine field of that order, which would split it.", "The remaining notes are on the crystal's structure and ground state.", "r²SCAN+U can choose the wrong magnetic order, or give one to a crystal that really has none."], "caution": "Some of these results are doubtful; see the notes after them.", "structure": {"cell": {"a": 8.346, "b": 8.669, "c": 6.262, "beta": 125.02}, "sites": [["Mg", "4c", 0.25, 0.25, 0], ["Mn", "4a", 0, 0, 0], ["Mn", "4d", 0.25, 0.25, 0.5], ["As", "4b", 0, 0.5, 0], ["O", "8f", 0.001, 0.2536, -0.0042], ["O", "8f", 0.2098, 0.0096, 0.9025]], "relaxed_in": "r²SCAN+U (U = 1.7 eV on Mn)", "starting_structure": "a calculated one from the Alexandria database"}, "values": {"sites": {"Mg": {"Vzz_1e21_V_per_m2": 3.66, "asymmetry": 0.29, "isotope": "25Mg", "quadrupole_coupling_size_MHz": 17.6, "highest_NQR_line_MHz": 5.19}, "Mn1": {"Vzz_1e21_V_per_m2": -4.85, "asymmetry": 0.46, "isotope": "55Mn", "quadrupole_coupling_size_MHz": 38.7, "highest_NQR_line_MHz": 11.2}, "Mn2": {"Vzz_1e21_V_per_m2": 8.85, "asymmetry": 0.82, "isotope": "55Mn", "quadrupole_coupling_size_MHz": 70.6, "highest_NQR_line_MHz": 19.2}, "As": {"Vzz_1e21_V_per_m2": -33.8, "asymmetry": 0.08, "Vzz_axis": "at 90° to its shortest bond (to O)", "isotope": "75As", "quadrupole_coupling_size_MHz": 254, "highest_NQR_line_MHz": 127}, "O1": {"Vzz_1e21_V_per_m2": -2.98, "asymmetry": 0.7, "isotope": "17O", "quadrupole_coupling_size_MHz": 1.84, "highest_NQR_line_MHz": 0.512}, "O2": {"Vzz_1e21_V_per_m2": -3.38, "asymmetry": 0.95, "isotope": "17O", "quadrupole_coupling_size_MHz": 2.09, "highest_NQR_line_MHz": 0.558}}}, "ground_state": {"method": "r²SCAN+U", "program": "dft", "energy_above_hull_meV_per_atom": 378, "magnetic_order": "antiferromagnetic"}, "notes_on_the_results": {"notes": ["Among the atoms of As, Vzz lies along 2 different directions.", "By Löwdin's projections in the DFT code, As's p orbital along the axis of Vzz holds 1.16 electrons, and the two across it 0.66 each on average. These counts move charge from anions to cations, so they compare only between sites with like neighbours, and to about 0.03 electron. In our tests such counts followed large changes of a gradient, but not always those of about 10%.", "At Mg, Mn1, Mn2, O1 and O2, a coarser mesh of k-points may change the gradient by up to a quarter, or by 0.04 × 10²¹ V/m² where it is small.", "Where the asymmetry is near 1, Vzz's sign and axis say little.", "The remaining notes are on the crystal's structure and ground state.", "The electrons with a U may settle in several states, and this is the lowest that a search found in this cell.", "The crystal comes out as a metal with its U, which suits insulators: a U favours moments, and an order of charges or orbitals that would open a gap can be missed."]}, "run_times": {"this_property": ["r²SCAN+U single point with electric field gradients (16 atoms, 1,089 k-points, spin-polarised): 7.8 min on 16 vCPUs (Intel Xeon).", "r²SCAN+U single point with electric field gradients on a coarser k-mesh as a check (16 atoms, 448 k-points, spin-polarised): 83 s on 16 vCPUs (Intel Xeon).", "r²SCAN+U single point (16 atoms, 448 k-points, spin-polarised): 1.9 min on 16 vCPUs (AMD EPYC).", "Together these used 3.0 vCPU-hours."]}}